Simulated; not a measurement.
{"formula": "CdMoTeO6", "space_group": "P-42_1m", "property": "phonon spectrum", "method": {"name": "harmonic phonons by finite displacements in r²SCAN+rVV10", "program": "The DFT code for the forces and phonopy 4.13 for the interpolation, with our own scripts for the force constants and sums", "known_error": "In our tests of r²SCAN on insulators without moments, the highest optical frequency at Γ, without any longitudinal shift, was typically 1.3% from the measured one (91 crystals) and the entropy at 298 K 1.2% (62), with nine in ten within about 6 and 4%, but one soft polar mode was 30% too low."}, "notes": ["The force constants are from frozen waves at 6 distinct wavevectors, on a superlattice that is at least 10 Å across.", "The LO–TO splitting is from Born charges and ε∞ found by perturbation theory with r²SCAN.", "The optical frequencies at Γ are without the shift of the longitudinal modes.", "The sums over the modes are given whether or not the crystal survives to each temperature, and leave out anharmonicity and thermal expansion.", "An instability between the calculated wavevectors could be missed, as could a weak one to a uniform strain.", "The Debye temperature is that of a Debye spectrum with the same mean frequency, and can lie far from the usual one, which rests on the sound waves.", "The dispersion's lines are in the reciprocal axes of the conventional cell, and run from Γ up to the wave that doubles the primitive cell. A point with * is interpolated, which is least sure for the lowest branches, and can make a real mode imaginary. At ζ = 0 the longitudinal modes have their shift for that direction.", "The values leave out spin–orbit coupling.", "The remaining notes are on the crystal's structure and ground state.", "In a wide-gap oxide of Ti, V, Nb, Ta, Mo or W, the gap in r²SCAN+rVV10 is typically 0 to 15% below the measured edge of absorption, by our tests."], "caution": "Some of these results are doubtful; see the notes after them.", "values": {"has_imaginary_modes": false, "highest_frequency_cm-1": 974, "optical_frequencies_at_gamma_cm-1": [47, 50, 50, 64, 64, 100, 100, 114, 121, 121, 125, 135, 140, 140, 156, 165, 178, 178, 194, 194, 205, 247, 247, 283, 291, 297, 307, 329, 329, 336, 336, 353, 368, 375, 393, 444, 444, 492, 520, 626, 626, 658, 666, 666, 725, 760, 761, 899, 899, 959, 967], "highest_longitudinal_frequency_at_gamma_cm-1": 974, "frequencies_at_zone_boundary_cm-1": {"Z": [28, 28, 35, 35, 55, 56, 56, 68, 99, 106, 106, 108, 120, 120, 128, 142, 142, 169, 179, 182, 182, 191, 191, 206, 247, 247, 281, 299, 307, 316, 324, 324, 340, 340, 359, 360, 382, 390, 444, 444, 492, 520, 627, 627, 666, 666, 724, 727, 762, 768, 899, 899, 967, 974], "M": [54, 54, 76, 76, 92, 92, 94, 94, 109, 109, 110, 110, 118, 118, 136, 136, 166, 166, 174, 174, 194, 194, 208, 208, 230, 230, 300, 300, 315, 315, 330, 330, 356, 356, 359, 359, 412, 412, 448, 448, 469, 469, 634, 634, 674, 674, 685, 685, 785, 785, 909, 909, 961, 961], "X": [54, 54, 63, 63, 77, 77, 88, 88, 106, 106, 119, 119, 131, 131, 159, 159, 173, 173, 182, 182, 206, 206, 213, 213, 252, 252, 284, 284, 308, 308, 322, 322, 346, 346, 364, 364, 372, 372, 473, 473, 495, 495, 640, 640, 696, 696, 706, 706, 761, 761, 926, 926, 959, 959], "A": [58, 58, 69, 69, 91, 91, 92, 92, 106, 106, 112, 112, 121, 121, 136, 136, 166, 166, 167, 167, 208, 208, 215, 215, 217, 217, 303, 303, 315, 315, 328, 328, 357, 357, 358, 358, 407, 407, 448, 448, 469, 469, 634, 634, 677, 677, 685, 685, 784, 784, 909, 909, 961, 961], "R": [62, 62, 68, 68, 75, 75, 90, 90, 96, 96, 122, 122, 125, 125, 163, 163, 177, 177, 180, 180, 202, 202, 215, 215, 252, 252, 282, 282, 313, 313, 325, 325, 338, 338, 364, 364, 374, 374, 472, 472, 494, 494, 640, 640, 696, 696, 710, 710, 758, 758, 924, 924, 961, 961]}, "dispersion_cm-1": {"(ζ, 0, 0)": {"ζ = 0": [0, 0, 0, 47, 50, 52, 64, 66, 100, 103, 114, 121, 125, 132, 135, 140, 142, 156, 165, 178, 188, 194, 205, 241, 247, 282, 283, 291, 297, 307, 329, 334, 336, 337, 353, 368, 375, 393, 444, 492, 498, 520, 626, 636, 658, 666, 725, 750, 760, 761, 899, 935, 959, 967], "ζ = 1/4*": [28, 43, 48, 63, 65, 74, 76, 89, 101, 104, 113, 120, 130, 134, 139, 149, 150, 167, 174, 184, 190, 200, 223, 229, 247, 272, 276, 283, 305, 309, 328, 328, 337, 349, 358, 365, 373, 384, 453, 487, 494, 510, 632, 639, 674, 676, 717, 733, 759, 763, 909, 934, 958, 964], "ζ = 1/2": [54, 54, 63, 63, 77, 77, 88, 88, 106, 106, 119, 119, 131, 131, 159, 159, 173, 173, 182, 182, 206, 206, 213, 213, 252, 252, 284, 284, 308, 308, 322, 322, 346, 346, 364, 364, 372, 372, 473, 473, 495, 495, 640, 640, 696, 696, 706, 706, 761, 761, 926, 926, 959, 959]}, "(ζ, ζ, 0)": {"ζ = 0": [0, 0, 0, 47, 50, 52, 64, 66, 100, 103, 114, 121, 125, 132, 135, 140, 142, 156, 165, 178, 188, 194, 205, 241, 247, 282, 283, 291, 297, 307, 329, 334, 336, 337, 353, 368, 375, 393, 444, 492, 498, 520, 626, 636, 658, 666, 725, 750, 760, 761, 899, 935, 959, 967], "ζ = 1/4*": [45, 49, 66, 70, 73, 81, 89, 100, 100, 108, 111, 116, 118, 128, 141, 146, 165, 177, 177, 187, 189, 205, 212, 220, 229, 262, 282, 290, 302, 316, 323, 327, 333, 355, 359, 368, 384, 393, 446, 480, 482, 498, 634, 639, 674, 676, 703, 712, 770, 785, 904, 932, 956, 966], "ζ = 1/2": [54, 54, 76, 76, 92, 92, 94, 94, 109, 109, 110, 110, 118, 118, 136, 136, 166, 166, 174, 174, 194, 194, 208, 208, 230, 230, 300, 300, 315, 315, 330, 330, 356, 356, 359, 359, 412, 412, 448, 448, 469, 469, 634, 634, 674, 674, 685, 685, 785, 785, 909, 909, 961, 961]}, "(0, 0, ζ)": {"ζ = 0": [0, 0, 0, 47, 50, 50, 64, 64, 100, 100, 114, 121, 121, 135, 138, 140, 140, 156, 165, 178, 178, 194, 194, 209, 247, 247, 283, 297, 307, 318, 329, 329, 336, 336, 353, 369, 375, 393, 444, 444, 492, 520, 626, 626, 666, 666, 725, 725, 761, 770, 899, 899, 967, 974], "ζ = 1/4*": [16, 16, 35, 45, 45, 56, 59, 59, 103, 103, 109, 120, 120, 122, 131, 141, 141, 164, 173, 180, 180, 193, 193, 208, 247, 247, 282, 298, 307, 317, 326, 326, 338, 338, 354, 365, 379, 392, 444, 444, 492, 520, 627, 627, 666, 666, 724, 726, 761, 769, 899, 899, 967, 974], "ζ = 1/2": [28, 28, 35, 35, 55, 56, 56, 68, 99, 106, 106, 108, 120, 120, 128, 142, 142, 169, 179, 182, 182, 191, 191, 206, 247, 247, 281, 299, 307, 316, 324, 324, 340, 340, 359, 360, 382, 390, 444, 444, 492, 520, 627, 627, 666, 666, 724, 727, 762, 768, 899, 899, 967, 974]}}, "density_of_states": {"bin_width_cm-1": 50, "percent_of_modes": [2, 13, 14, 10, 7, 6, 10, 8, 1, 6, 1, 0, 4, 5, 3, 4, 0, 0, 4, 4]}, "mean_frequency_cm-1": 349, "mean_frequency_by_element_cm-1": {"Cd": 128, "Mo": 281, "Te": 175, "O": 426}, "debye_temperature_of_the_mean_frequency_K": 669, "widest_gap_cm-1": 109, "branch_groups": [{"branches": 38, "range_cm-1": [0, 412], "kinetic_energy_percent": {"O": 57, "Cd": 15, "Te": 15, "Mo": 12}}, {"branches": 4, "range_cm-1": [444, 520], "kinetic_energy_percent": {"O": 93}}, {"branches": 2, "range_cm-1": [626, 641], "kinetic_energy_percent": {"O": 85, "Mo": 10}}, {"branches": 6, "range_cm-1": [658, 790], "kinetic_energy_percent": {"O": 90}}, {"branches": 2, "range_cm-1": [899, 937], "kinetic_energy_percent": {"O": 82, "Mo": 18}}, {"branches": 2, "range_cm-1": [956, 974], "kinetic_energy_percent": {"O": 91}}], "zero_point_energy_meV_per_atom": 64.9, "vibrational_free_energy_meV_per_atom": {"50 K": 64, "100 K": 62, "200 K": 49, "298 K": 29, "600 K": -70, "1000 K": -255}, "vibrational_entropy_J_per_K_mol_atoms": {"50 K": 2.5, "100 K": 7.5, "200 K": 16.4, "298 K": 23.4, "600 K": 38.3, "1000 K": 50.4}, "isochoric_heat_capacity_J_per_K_mol_atoms": {"50 K": 4.7, "100 K": 9.9, "200 K": 15.9, "298 K": 19.2, "600 K": 23.0, "1000 K": 24.2}, "isochoric_specific_heat_at_298_K_J_per_g_K": 0.399, "mean_on_site_force_constant_N_per_m": {"Cd": 148, "Mo": 879, "Te": 392, "O": 234}, "rms_displacement_along_one_axis_at_298_K_Å": {"Cd": 0.097, "Mo": 0.09, "Te": 0.084, "O": 0.119}, "rms_displacement_along_one_axis_at_0_K_Å": {"Cd": 0.039, "Mo": 0.037, "Te": 0.034, "O": 0.064}, "rms_displacement_by_axis_at_298_K_Å": {"Cd": {"c": 0.112, "perpendicular to c": 0.088}, "Mo": {"c": 0.093, "perpendicular to c": 0.088}, "Te": {"c": 0.085, "perpendicular to c": 0.084}, "O": {"c": 0.126, "perpendicular to c": 0.115}}}, "structure": {"cell": {"a": 5.261, "c": 8.991}, "sites": [["Cd", "2a", 0, 0, 0], ["Mo", "2c", 0, 0.5, 0.3155], ["Te", "2c", 0, 0.5, 0.7383], ["O", "4e", 0.1821, 0.6821, 0.4321], ["O", "4e", 0.2823, 0.7823, 0.7869], ["O", "4e", 0.306, 0.806, 0.1258]], "relaxed_in": "r²SCAN+rVV10", "starting_structure": "a measured one from the Crystallography Open Database"}, "ground_state": {"method": "r²SCAN+rVV10", "program": "dft", "energy_above_hull_meV_per_atom": 9, "magnetic_order": "none"}, "notes_on_the_results": {"notes": ["The zone's boundary is listed only where a wave doubles the cell. The softest mode there has 38% of its kinetic energy on Cd, 27% on Te, 17% on Mo and 17% on O, and moves the atoms mostly perpendicular to c. Cd moves furthest.", "The displacements are rough, since they rest on long waves that slide layers, chains or molecules past one another."]}, "run_times": {"this_property": ["r²SCAN+rVV10 single point (18 atoms, 64 k-points): 19 s on 4 vCPUs (Intel Xeon).", "r²SCAN+rVV10 single point, 73 runs: from 8 s (18 atoms, 64 k-points) to 24 s (36 atoms, 32 k-points) on 16 vCPUs (AMD EPYC), summing to 21 min.", "r²SCAN DFPT permittivity and Born charges with their ground state (18 atoms, 36 k-points, further k-points of its own for the field's response): 14 s on 16 vCPUs (Intel Xeon).", "phonopy, phonon spectrum and thermal properties from given force constants (18 atoms): 4 s on 4 vCPUs (Intel Xeon).", "phonopy, phonon density of states from given force constants (18 atoms): 3 s on 4 vCPUs (Intel Xeon).", "phonopy, phonon dispersion from given force constants (18 atoms): 2 s on 4 vCPUs (Intel Xeon).", "Together these used 5.6 vCPU-hours."]}}